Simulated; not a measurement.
{"formula": "Sr3BO5", "space_group": "I4/mcm", "property": "band gap", "method": {"name": "HSE06, without phonons or spin–orbit coupling", "program": "The DFT code, with its own PAW data", "known_error": "We have no test on such magnets, and in our tests on 44 magnetic insulators of 3d metals HSE06 missed the measured gap by 0.7 eV on average."}, "notes": ["The remaining notes are on the crystal's structure and ground state.", "r²SCAN can give a metal moments that are too large, or that the real one lacks, and can choose the wrong order."], "caution": "The crystal's structure or ground state is in some doubt; see the notes after the results.", "values": {"band_gap_eV": 0.4, "gap_type": null, "least_direct_gap_eV": null, "sizes_of_the_largest_moments_within_atomic_spheres_μB": {"O": 0.3}}, "structure": {"cell": {"a": 6.781, "c": 10.299}, "sites": [["Sr", "4a", 0, 0, 0.25], ["Sr", "8h", 0.1806, 0.6806, 0], ["B", "4b", 0, 0.5, 0.25], ["O", "4c", 0, 0, 0], ["O", "16l", 0.1223, 0.6223, 0.3378]], "relaxed_in": "r²SCAN", "starting_structure": "a calculated one from the Alexandria database"}, "ground_state": {"method": "r²SCAN", "program": "dft", "energy_above_hull_meV_per_atom": 97, "band_gap_eV": 0.0, "magnetic_order": "ferromagnetic", "kind_of_order_is_decided_in_this_method": false}, "notes_on_the_results": {"notes": ["By itself the majority spin has a gap of 6.65 eV, and the minority spin one of 0.40.", "The band edges were sought over the whole zone, but the least direct gap wasn't.", "HSE06's state is the lowest that the DFT code found in a search among other orbitals, spin states and valences, in the ground state's cell and magnetic order.", "It lies 1.6 meV per atom below the state that HSE06 reaches without a search, which over the whole zone has no gap, or one under 0.05 eV.", "So the result hangs on a very small difference in energy.", "Atoms of O whose moments are alike in size in r²SCAN, at about 0.17 μB, have from 0.12 to 0.30 μB in it.", "Its electrons have less symmetry than the structure, which wasn't relaxed in that state.", "A distortion would probably widen the gap.", "The search can miss a lower state, and doesn't try orders of the charges or orbitals that need a larger cell.", "The gap is from a k-mesh of 75 points, and changes by under 1% on one of 196.", "The remaining notes are on the crystal's structure and ground state.", "The magnetic order is undecided, since the lowest states are too close to rank with confidence.", "The crystal's carriers and moments are those of holes in its anions' p bands. A functional without exact exchange spreads such holes too far, and so can a hybrid on the same symmetric structure. A real crystal would probably trap them, on single anions or in bonds between two, and not be a magnetic metal."]}, "run_times": {"this_property": ["HSE06 single point (18 atoms, 75 k-points, spin-polarised): 96 s on 16 vCPUs (Intel Xeon).", "HSE06 search for a lower state of the electrons (18 atoms, 75 k-points, spin-polarised): 24 min on 16 vCPUs (Intel Xeon).", "HSE06 single point with a search for the band edges (18 atoms, 75 k-points, spin-polarised): 1.9 min on 16 vCPUs (Intel Xeon).", "HSE06 single point with a search for the band edges, on a denser k-mesh (18 atoms, 196 k-points, spin-polarised): 7.1 min on 16 vCPUs (Intel Xeon).", "HSE06 single point, repeated for the band edges of the state without a search (18 atoms, 75 k-points, spin-polarised): 27 s on 16 vCPUs (Intel Xeon).", "HSE06 single point for the band edges of the state without a search (18 atoms, 75 k-points, spin-polarised): 28 s on 16 vCPUs (Intel Xeon).", "Together these used 9.4 vCPU-hours."]}}